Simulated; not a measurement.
{"formula": "AgAlSi3O8", "space_group": "P-1", "property": "refractive index and optical absorption", "method": {"name": "r²SCAN by independent particles, moved to HSE06's gap, without excitons, local fields, phonons or spin–orbit coupling", "program": "dft", "known_error": "In our tests on 54 crystals with direct gaps over 1.2 eV, it missed the refractive index measured below the gap by 3% on average, while Abbe numbers were about a quarter too high, and absorption near the edge was often only half the measured."}, "notes": ["The remaining notes are on the crystal's structure and ground state.", "r²SCAN puts Cu's and Ag's filled d levels too high, so such a compound's gap is typically 0.8 to 1.5 eV too narrow, and can close."], "values": {"refractive_index_at_long_wavelengths": 1.58, "electronic_permittivity": 2.51, "refractive_index_at_589_nm": 1.59, "refractive_index_at_589_nm_by_polarisation": {"at 37° from c": 1.59, "at 53° from c": 1.6, "at 30° from b": 1.6}, "birefringence_at_long_wavelengths": 0.013, "birefringence_at_589_nm": 0.014, "abbe_number": 73, "onset_of_direct_absorption_at_1_per_μm_eV": 6.43, "onset_above_band_gap_eV": 1.58, "onset_of_direct_absorption_at_10_per_μm_eV": 7.84, "direct_absorption_at_589_nm_per_μm": 0, "efficiency_of_an_ideal_solar_cell_0.5_μm_thick_by_direct_absorption_percent": 0.0}, "structure": {"cell": {"a": 7.18, "b": 7.504, "c": 7.762, "alpha": 114.36, "beta": 108.44, "gamma": 99.65}, "sites": [["Ag", "2i", 0.1583, 0.2852, 0.2653], ["Al", "2i", 0.2044, 0.8412, 0.1758], ["Si", "2i", 0.24, 0.1877, 0.8182], ["Si", "2i", 0.3094, 0.5874, 0.8043], ["Si", "2i", 0.3629, 0.8064, 0.5649], ["O", "2i", 0.0379, 0.1293, 0.8571], ["O", "2i", 0.1804, 0.703, 0.9202], ["O", "2i", 0.2264, 0.339, 0.7166], ["O", "2i", 0.262, 0.9798, 0.6606], ["O", "2i", 0.2812, 0.7174, 0.3182], ["O", "2i", 0.2783, 0.6095, 0.5969], ["O", "2i", 0.3855, 0.0952, 0.3071], ["O", "2i", 0.4433, 0.3113, 0.0425]], "relaxed_in": "r²SCAN", "starting_structure": "a calculated one from the Materials Project"}, "ground_state": {"method": "r²SCAN", "program": "dft", "energy_above_hull_meV_per_atom": 16, "magnetic_order": "none"}, "notes_on_the_results": {"notes": ["Every transition is moved up by 1.42 eV, which makes the least direct gap 4.98 eV, as in HSE06. The band gap in HSE06 is 4.85 eV, and without phonons nothing is absorbed between the two.", "The transition across r²SCAN's least direct gap, at Γ, is weak: its Kane energy 2|p|²/m is 0.02 eV, as a mean over polarisations. The first transition at that point whose mean Kane energy is 1 eV or more lies 2.79 eV higher.", "Direct absorption that is under 1 per μm, but can still matter in a thick piece, begins at the least direct gap of 4.98 eV.", "Some polarisation reaches 1 per μm at 6.01 eV, and at 6.81 eV all of them do, a spread of 0.80 eV. The first polarisation lies at 46° from b and the last at 28° from a, 81° apart. In between, the strongest absorption falls back to 1.1 per μm, at 6.32 eV.", "The onsets share the error of HSE06's gap. In our tests on crystals other than halides to which it gave 4 to 6 eV, HSE06 missed 14 measured band gaps by 0.4 eV on average, nearly always too narrow, and 28 edges of absorption by as much, either way."]}, "run_times": {"this_property": ["HSE06 single point with band energies (26 atoms, 3×3×3 k-mesh, bands at 7 k-points): 36 s on 16 vCPUs (AMD EPYC).", "r²SCAN single point with independent-particle optics, 2 runs (26 atoms, 4×4×4 k-mesh): 23 s (1 k-point for the optics, 44 empty bands) and 3.8 min (75 empty bands) on 16 vCPUs.", "Together these used 76 vCPU-minutes."]}}